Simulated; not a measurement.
{"material": "amorphous Si₀.₈Al₀.₂O₁.₆₃N₀.₁₈ on GaN", "family": "amorphous insulators on GaN and silicon carbide", "design": {"channel": "GaN", "host": "Si", "guest": "Al", "share": 0.2, "nitrogen": 0.1}, "what": "one cell of amorphous Si₀.₈Al₀.₂O₁.₆₃N₀.₁₈", "formula": "Al8N8O68Si34", "method": "Quenched from the melt with the learned potential PET-MAD, which also gave the vibrations, and relaxed with its cell in r²SCAN (our DFT code). The gap with vibrations is from one snapshot, so its difference from the gap at rest is noisy. A gap is at Γ. It passes over one filled level for every 20 anions, and up to as many empty ones that are spread over fewer than ten atoms. The optical permittivity is from r²SCAN in VASP.", "check_against_measurements": {"summary": "Barriers for holes were compared with 18 photoemission values from three groups, mostly of simple oxides on GaN. A change of insulator within one group's values was 0.63 eV off, against 1.03 eV for predicting no change, but among the metal oxides alone it was hardly better than predicting no change. Barriers for electrons failed the same check (1.6 eV off, no better than no change), and oxynitrides, the interface's own dipole and the other properties are unchecked.", "properties": {"barrier for holes": {"bar": "missed, with an error in a change of 0.63 eV, where 0.5 was allowed and predicting no change gives 1.03", "least_change_taken_as_resolved": "0.65 eV"}}, "failed": {"barrier for electrons": "an error in a change of 1.63 eV, against a bar of 0.50 and 1.60 for predicting no change"}}, "known_limit": "Against 12 measured cases on GaN and SiC, ten of this method's conduction edges were within about 0.8 eV, as often high as low. MgO's was about 3 eV too low, and that of an oxide of Al and Ti 1.5 eV too high. So a change in the barrier for electrons between insulators was no better than predicting none.", "caveats": ["By our own rule, a cell is partly crystallised if its cations' strongest Bragg peak is over half a perfect crystal's. Glassy ones have 0.15 to 0.4 of it, and some lie between.", "The hybrid's gaps of these glasses can miss those of real films by about 2 eV either way. Silica's is 9.9 eV against a measured 8.9 (Afanas'ev and Stesmans, 2000), and MgO's barriers on GaN are 2.3 eV for holes and 0.1 for electrons, against a measured 1.2 and 2.8 (Supardan and colleagues, 2019)."], "quench_ps": 13.8, "partly_crystallised": false, "density_g_cm3": 2.153, "optical_permittivity_zz": 2.176, "gap_ev": {"r2scan": 4.563, "hse06": 5.486, "dielectric_dependent_pbe0": 8.192, "dielectric_dependent_pbe0_with_vibrations": 7.614}, "cations": {"Al": {"anions_around": 4.0, "median_bond_angstrom": 1.783}, "Si": {"anions_around": 4.0, "median_bond_angstrom": 1.628}}, "largest_force_left_ev_angstrom": 0.045, "structure_from_learned_potential": {"lattice_angstrom": [[12.298, 0.0, 0.0], [0.0, 12.298, 0.0], [0.0, 0.0, 12.298]], "sites_fractional": [["Al", 0.0175, 0.4589, 0.6314], ["O", 0.7663, 0.441, 0.7457], ["Si", 0.1363, 0.693, 0.6126], ["O", 0.701, 0.9057, 0.3278], ["O", 0.7623, 0.3626, 0.1175], ["O", 0.5772, 0.0106, 0.4623], ["O", 0.4411, 0.1924, 0.1193], ["Si", 0.8601, 0.3292, 0.0406], ["O", 0.6309, 0.218, 0.4948], ["Al", 0.2999, 0.1246, 0.4781], ["N", 0.2955, 0.5849, 0.0113], ["O", 0.1749, 0.7093, 0.4874], ["O", 0.7287, 0.0234, 0.7412], ["N", 0.567, 0.3593, 0.7423], ["Si", 0.7019, 0.971, 0.439], ["O", 0.722, 0.8043, 0.7214], ["O", 0.0326, 0.6031, 0.1463], ["O", 0.5033, 0.6548, 0.9837], ["O", 0.0571, 0.8911, 0.8389], ["O", 0.9373, 0.8011, 0.1867], ["O", 0.1151, 0.2192, 0.1509], ["O", 0.4561, 0.548, 0.1795], ["O", 0.0687, 0.7998, 0.6447], ["O", 0.7443, 0.9133, 0.5475], ["O", 0.5171, 0.1697, 0.6966], ["Al", 0.8684, 0.7024, 0.9172], ["Si", 0.4287, 0.2936, 0.0296], ["O", 0.2086, 0.1653, 0.5723], ["Al", 0.0356, 0.8856, 0.9753], ["Si", 0.3051, 0.5726, 0.7259], ["Si", 0.2402, 0.9853, 0.2872], ["O", 0.6454, 0.1965, 0.144], ["Si", 0.6501, 0.715, 0.7783], ["O", 0.6426, 0.1801, 0.8703], ["O", 0.0675, 0.5859, 0.6349], ["O", 0.3388, 0.3245, 0.6694], ["Si", 0.8376, 0.8579, 0.1154], ["Si", 0.5578, 0.4721, 0.1479], ["O", 0.1238, 0.7318, 0.2777], ["O", 0.8514, 0.271, 0.4915], ["O", 0.9102, 0.5805, 0.9752], ["Si", 0.774, 0.9176, 0.6755], ["Si", 0.9553, 0.335, 0.4354], ["O", 0.335, 0.7838, 0.9078], ["Si", 0.7543, 0.2087, 0.4337], ["O", 0.85, 0.9944, 0.118], ["N", 0.2963, 0.3449, 0.0048], ["O", 0.1117, 0.482, 0.9778], ["Si", 0.6299, 0.6, 0.9773], ["O", 0.4123, 0.6115, 0.7914], ["Al", 0.2522, 0.7438, 0.02], ["O", 0.8316, 0.0918, 0.9213], ["O", 0.6264, 0.4949, 0.9015], ["Al", 0.0114, 0.2954, 0.1876], ["Si", 0.6404, 0.4699, 0.7717], ["Si", 0.629, 0.8817, 0.215], ["Si", 0.2033, 0.7706, 0.3754], ["Si", 0.4349, 0.7132, 0.8703], ["Si", 0.3599, 0.4003, 0.5602], ["N", 0.3562, 0.747, 0.1304], ["O", 0.0249, 0.0351, 0.0151], ["Si", 0.2324, 0.3541, 0.742], ["Si", 0.0081, 0.5274, 0.0431], ["Si", 0.7526, 0.1273, 0.8195], ["O", 0.2054, 0.253, 0.8191], ["O", 0.5265, 0.8073, 0.2574], ["O", 0.9039, 0.2084, 0.0847], ["O", 0.4809, 0.3781, 0.523], ["O", 0.1894, 0.903, 0.38], ["O", 0.7753, 0.0809, 0.4233], ["O", 0.1387, 0.3619, 0.6409], ["N", 0.4294, 0.2314, 0.902], ["O", 0.6491, 0.5569, 0.0984], ["O", 0.3323, 0.5208, 0.6056], ["O", 0.7127, 0.6844, 0.9052], ["O", 0.2669, 0.3511, 0.4753], ["O", 0.8484, 0.3411, 0.9152], ["O", 0.1673, 0.0007, 0.182], ["Si", 0.6879, 0.302, 0.2078], ["O", 0.2647, 0.0971, 0.3505], ["O", 0.5389, 0.7733, 0.8162], ["Si", 0.397, 0.6253, 0.0913], ["Si", 0.9903, 0.831, 0.7447], ["O", 0.3576, 0.9359, 0.25], ["O", 0.7456, 0.2635, 0.3165], ["O", 0.5697, 0.9995, 0.1729], ["Si", 0.5393, 0.1263, 0.1821], ["O", 0.8923, 0.8287, 0.9897], ["O", 0.241, 0.1221, 0.9827], ["O", 0.9252, 0.7268, 0.7933], ["O", 0.6325, 0.5975, 0.7219], ["O", 0.4304, 0.1584, 0.504], ["O", 0.5252, 0.1577, 0.3111], ["O", 0.9533, 0.3389, 0.305], ["O", 0.9655, 0.4449, 0.5017], ["O", 0.5161, 0.3882, 0.0547], ["Si", 0.3954, 0.8092, 0.2461], ["Si", 0.5366, 0.1313, 0.4372], ["O", 0.604, 0.3979, 0.2443], ["N", 0.2478, 0.4727, 0.8095], ["Si", 0.8989, 0.08, 0.0331], ["N", 0.7106, 0.8219, 0.1268], ["Si", 0.8491, 0.3462, 0.7814], ["O", 0.2393, 0.682, 0.6967], ["Si", 0.0528, 0.7357, 0.1669], ["Si", 0.1676, 0.2824, 0.5339], ["Si", 0.2439, 0.47, 0.9564], ["Al", 0.5402, 0.2836, 0.6125], ["N", 0.1153, 0.788, 0.053], ["O", 0.0631, 0.2628, 0.4615], ["O", 0.3314, 0.7484, 0.3468], ["O", 0.8133, 0.2226, 0.7484], ["Al", 0.1473, 0.1, 0.0859], ["O", 0.9023, 0.9154, 0.6923], ["O", 0.9624, 0.3858, 0.7373], ["Si", 0.5346, 0.2348, 0.8094], ["Si", 0.2857, 0.2261, 0.9209], ["O", 0.9631, 0.4021, 0.0904]]}, "structure_after_r2scan": {"lattice_angstrom": [[12.616, -0.023, 0.122], [-0.023, 11.758, 0.102], [0.122, 0.102, 12.327]], "sites_fractional": [["Al", 0.0164, 0.4528, 0.6365], ["O", 0.7651, 0.4468, 0.7508], ["Si", 0.1387, 0.6956, 0.606], ["O", 0.6965, 0.8757, 0.332], ["O", 0.7627, 0.3802, 0.1321], ["O", 0.5754, 0.9898, 0.4639], ["O", 0.4526, 0.1862, 0.1212], ["Si", 0.8554, 0.3407, 0.0531], ["O", 0.6275, 0.2062, 0.501], ["Al", 0.3059, 0.1538, 0.4684], ["N", 0.2931, 0.5927, 0.0029], ["O", 0.1802, 0.7123, 0.4819], ["O", 0.7336, 0.0263, 0.7436], ["N", 0.5681, 0.3538, 0.7373], ["Si", 0.6982, 0.961, 0.4299], ["O", 0.7266, 0.8059, 0.7079], ["O", 0.0458, 0.6043, 0.1465], ["O", 0.498, 0.6614, 0.9718], ["O", 0.0534, 0.897, 0.8316], ["O", 0.9437, 0.7992, 0.185], ["O", 0.1094, 0.2238, 0.1438], ["O", 0.4448, 0.5539, 0.1708], ["O", 0.0658, 0.8015, 0.6381], ["O", 0.758, 0.9312, 0.5403], ["O", 0.5161, 0.1553, 0.7024], ["Al", 0.8665, 0.7038, 0.9144], ["Si", 0.4313, 0.2891, 0.0301], ["O", 0.2105, 0.1386, 0.5711], ["Al", 0.0335, 0.8896, 0.9683], ["Si", 0.3016, 0.5759, 0.7219], ["Si", 0.253, 0.0004, 0.2873], ["O", 0.6514, 0.204, 0.1634], ["Si", 0.6507, 0.7202, 0.7696], ["O", 0.6432, 0.1776, 0.874], ["O", 0.0774, 0.5787, 0.6245], ["O", 0.3338, 0.3144, 0.6748], ["Si", 0.8424, 0.8519, 0.1178], ["Si", 0.5478, 0.4794, 0.144], ["O", 0.1292, 0.7454, 0.2742], ["O", 0.8485, 0.2403, 0.4957], ["O", 0.9193, 0.5843, 0.9775], ["Si", 0.7809, 0.9257, 0.6685], ["Si", 0.9507, 0.3143, 0.4471], ["O", 0.3382, 0.7985, 0.8945], ["Si", 0.7447, 0.2071, 0.4319], ["O", 0.8515, 0.9934, 0.1281], ["N", 0.3021, 0.3422, 0.0049], ["O", 0.1145, 0.4753, 0.9806], ["Si", 0.6224, 0.6057, 0.9692], ["O", 0.409, 0.6187, 0.779], ["Al", 0.2542, 0.7597, 0.0086], ["O", 0.829, 0.0898, 0.9303], ["O", 0.6194, 0.4948, 0.8971], ["Al", 0.005, 0.2905, 0.1921], ["Si", 0.6389, 0.4681, 0.7683], ["Si", 0.6341, 0.8668, 0.2135], ["Si", 0.2102, 0.7775, 0.3699], ["Si", 0.435, 0.7235, 0.8572], ["Si", 0.3546, 0.3907, 0.5635], ["N", 0.3554, 0.763, 0.1171], ["O", 0.0214, 0.0398, 0.0173], ["Si", 0.2298, 0.3473, 0.747], ["Si", 0.0152, 0.5297, 0.0446], ["Si", 0.7548, 0.1283, 0.8275], ["O", 0.2083, 0.2427, 0.8282], ["O", 0.5247, 0.7962, 0.2434], ["O", 0.8971, 0.2124, 0.0948], ["O", 0.4724, 0.3697, 0.5245], ["O", 0.2065, 0.9147, 0.3836], ["O", 0.7498, 0.0812, 0.3842], ["O", 0.1343, 0.3462, 0.6503], ["N", 0.4318, 0.223, 0.9046], ["O", 0.638, 0.5663, 0.0919], ["O", 0.3229, 0.517, 0.6021], ["O", 0.7101, 0.689, 0.8971], ["O", 0.2658, 0.3233, 0.4832], ["O", 0.8397, 0.3531, 0.9285], ["O", 0.1737, 0.0023, 0.1885], ["Si", 0.6841, 0.3195, 0.2212], ["O", 0.2755, 0.1216, 0.3404], ["O", 0.5415, 0.7823, 0.8047], ["Si", 0.3914, 0.6344, 0.0804], ["Si", 0.9892, 0.8357, 0.7382], ["O", 0.3684, 0.949, 0.2485], ["O", 0.7364, 0.2996, 0.3362], ["O", 0.5854, 0.9952, 0.1763], ["Si", 0.5471, 0.1242, 0.1898], ["O", 0.8947, 0.8309, 0.9889], ["O", 0.2453, 0.1091, 0.9892], ["O", 0.9218, 0.7286, 0.7892], ["O", 0.6296, 0.5992, 0.7144], ["O", 0.4327, 0.1465, 0.5113], ["O", 0.5227, 0.1507, 0.3179], ["O", 0.9543, 0.3211, 0.3164], ["O", 0.9553, 0.4273, 0.5155], ["O", 0.5153, 0.3887, 0.0532], ["Si", 0.3976, 0.8148, 0.2355], ["Si", 0.5353, 0.1164, 0.4425], ["O", 0.5912, 0.4107, 0.2462], ["N", 0.2462, 0.4726, 0.8091], ["Si", 0.897, 0.0817, 0.0394], ["N", 0.7194, 0.8091, 0.1269], ["Si", 0.8495, 0.3564, 0.795], ["O", 0.2365, 0.6891, 0.6918], ["Si", 0.0618, 0.7429, 0.1639], ["Si", 0.1586, 0.2585, 0.5483], ["Si", 0.244, 0.4696, 0.9565], ["Al", 0.5357, 0.2721, 0.6127], ["N", 0.1189, 0.7978, 0.0463], ["O", 0.057, 0.2435, 0.4776], ["O", 0.3321, 0.747, 0.3341], ["O", 0.8205, 0.2275, 0.7613], ["Al", 0.1454, 0.098, 0.0874], ["O", 0.9055, 0.9247, 0.6851], ["O", 0.9626, 0.3993, 0.7556], ["Si", 0.5359, 0.2255, 0.8111], ["Si", 0.2915, 0.2172, 0.9251], ["O", 0.9612, 0.4072, 0.0999]]}, "run_times": ["r²SCAN and HSE06 on the channel's crystal in our DFT code (4 atoms): 11 s on 16 vCPUs (Intel Xeon).", "melt, quench and vibrations of the glass with PET-MAD, 6 runs (118 atoms): 1,769 to 3,896 s each on 4 vCPUs (AMD EPYC).", "r²SCAN relaxation of the glass in our DFT code, 6 runs (118 atoms): 90 to 330 s each on 16 vCPUs (AMD EPYC, Intel Xeon).", "levels of the glass in our DFT code, once with HSE06 and twice with dielectric-dependent PBE0, 6 runs (118 atoms): 316 to 517 s each on 16 vCPUs (AMD EPYC, Intel Xeon).", "melt and quench of the insulator on the channel with PET-MAD, 10 runs (303 atoms): 811 to 2,519 s each on 16 vCPUs (AMD EPYC, Intel Xeon).", "r²SCAN relaxation of the stack in our DFT code, 10 runs (393 atoms): 406 to 1,847 s each on 16 vCPUs (AMD EPYC, Intel Xeon)."]}